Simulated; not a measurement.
{"formula": "MoTe2", "space_group": "P6_3/mmc", "property": "thermal expansion", "method": {"name": "the quasi-harmonic approximation to first order (Grüneisen's relation), by finite displacements in r²SCAN+rVV10", "program": "The DFT code for the forces and stresses, with our own scripts for the phonons and their sums", "known_error": "In our test of r²SCAN+rVV10 on four simple layered crystals, none of them a halide, a metal or a magnet, the mean coefficient was up to 15% from the measured one, and an axis's up to a third."}, "notes": ["The phonons are frozen waves at the 4 distinct wavevectors of a superlattice 14.2 Å across, in supercells of up to 24 atoms, with the crystal pulled and pushed by up to 0.8%. The modes that bend and part the layers lie in a small part of the zone, so our own scripts interpolate the force constants to a dense mesh, leaving out the long-range field of any polar mode.", "The modes and the stiffness are kept as at 0 K, so above 300 K a real crystal's coefficient usually rises further than these do.", "The full quasi-harmonic approximation, which lets the crystal soften as it swells, tends to overshoot in insulators. Here the full approximation takes each frequency as a straight line in the strain. In our test on seven cubic crystals, a fifth to a third of its rise over the first-order value came from that simplification.", "The listed modes are at the volume of 0 K, and their Grüneisen parameters are for pressure from all sides. A single mode's is less sure than a group's, above all at a low frequency.", "Left out are defects, melting and other changes of phase, and any anharmonicity beyond the modes' shift with strain.", "A mean coefficient is over the directions, and at one temperature unless a range is named. The bulk moduli are Reuss's bound. Those at 0 and 300 K are the static lattice's at those temperatures' volumes, so they have only the softening that comes from swelling. The modes are grouped by frequency, and their Grüneisen parameters are weighted by heat capacity. Those, the thermal pressures and any compliances are at the volume of 0 K with zero-point motion, and the mean coefficient is the thermal pressure over three times the modulus there.", "Wavevectors q are in the reciprocal axes of the conventional cell.", "The values leave out spin–orbit coupling.", "The remaining notes are on the crystal's structure and ground state.", "Without spin–orbit coupling, a narrow gap in r²SCAN+rVV10 of a compound of Sb, Te, Hg or Tl can be too wide as well as too narrow."], "structure": {"cell": {"a": 3.542, "c": 14.18}, "sites": [["Mo", "2c", "1/3", "2/3", 0.25], ["Te", "4f", "1/3", "2/3", 0.6234]], "relaxed_in": "r²SCAN+rVV10", "starting_structure": "a measured one from the Crystallography Open Database"}, "values": {"mean_linear_expansion_at_300_K_1e-6_per_K": 8.5, "expansion_by_axis_at_300_K_1e-6_per_K": {"a": 7.6, "b": 7.6, "c": 10.3}, "thermal_pressure_by_axis_at_300_K_MPa_per_K": {"a": 1.3, "b": 1.3, "c": 0.61}, "compliances_at_0_K_per_TPa": {"S11 + S12": 6.48, "S13": -1.7, "S33": 24.4}, "mean_linear_expansion_by_temperature_1e-6_per_K": {"100 K": 6.7, "200 K": 8.1, "300 K": 8.5, "400 K": 8.6, "500 K": 8.7, "700 K": 8.8, "1000 K": 8.8, "1300 K": 8.8}, "mean_linear_expansion_from_300_to_1000_K_1e-6_per_K": 8.7, "fully_quasi_harmonic_expansion_at_300_K_1e-6_per_K": 9.0, "mean_gruneisen_parameter_at_300_K": 0.55, "mean_frequency_by_third_of_the_modes_cm-1": {"lowest": 82, "middle": 147, "highest": 247}, "gruneisen_parameter_by_third_of_the_modes": {"lowest": 0.9, "middle": 0.4, "highest": 0.3}, "part_of_mean_expansion_by_third_of_the_modes_1e-6_per_K": {"lowest": 4.7, "middle": 2.2, "highest": 1.6}, "thermal_pressure_at_300_K_MPa_per_K": 0.83, "zero_point_swelling_percent_of_volume": 0.23, "volume_at_300_K_Å3_per_atom": 25.89, "density_at_300_K_g_per_cm3": 7.51, "static_bulk_modulus_GPa": 33, "bulk_modulus_at_0_K_GPa": 33, "bulk_modulus_at_300_K_GPa": 31, "heat_capacity_at_constant_pressure_at_300_K_J_per_K_mol_atoms": 23.7, "specific_heat_at_300_K_J_per_g_K": 0.202, "calculated_wavevectors": [{"at": "Γ", "modes_as_cm-1_and_gruneisen_parameter": [[24, 5.9], [24, 5.9], [36, 7.6], [118, 0.2], [118, 0.2], [120, 0.4], [120, 0.4], [174, 0.18], [178, 0.5], [238, 0.23], [238, 0.23], [238, 0.24], [238, 0.24], [289, 0.16], [293, 0.25]]}, {"at": "q = (1/4, 0, 0)", "modes_as_cm-1_and_gruneisen_parameter": [[56, 1.5], [58, 0.4], [61, 1.7], [63, 1.2], [93, 0.3], [96, 0.7], [126, 0.2], [128, 0.4], [144, 0.3], [147, 0.6], [162, 0.3], [163, 0.4], [238, 0.26], [239, 0.28], [243, 0.28], [244, 0.34], [274, 0.3], [274, 0.3]]}, {"at": "M", "modes_as_cm-1_and_gruneisen_parameter": [[77, 0.2], [81, 0.8], [102, 0.4], [104, -0.2], [108, 0.2], [110, 1.1], [132, 0.3], [134, 0.5], [148, 0.3], [154, 0.7], [164, 0.5], [166, 0.6], [234, 0.3], [234, 0.31], [240, 0.36], [240, 0.35], [255, 0.39], [255, 0.4]]}, {"at": "q = (1/4, 1/4, 0)", "modes_as_cm-1_and_gruneisen_parameter": [[80, 0.1], [85, 0.8], [94, 0.5], [101, 1.1], [103, 0.2], [106, 0.5], [141, 0.3], [144, 0.5], [147, 0.3], [153, 0.7], [156, 0.4], [158, 0.5], [225, 0.34], [226, 0.37], [251, 0.32], [251, 0.35], [254, 0.38], [254, 0.4]]}]}, "measured": ["The measured bulk modulus is 39.4 GPa, by x-ray diffraction under pressure, on a powder (Zhao et al., Physical Review B, 2019).", "Measured: bulk modulus 39.41 GPa (powder, synchrotron X-ray diffraction in a diamond anvil cell).", "Measured: density 7.7 g/cm³.", "Measured: density 7.78 g/cm³ (hexagonal, powder, theoretical density from lattice constants).", "Measured: density 7.7 g/cm³ (hexagonal, 298 K).", "Measured: volume 24.96 Å³/atom (diffraction)."], "ground_state": {"method": "r²SCAN+rVV10", "program": "dft", "energy_above_hull_meV_per_atom": 0, "magnetic_order": "none"}, "notes_on_the_results": {"notes": ["As a check, a set that samples the zone more coarsely (the 3 distinct wavevectors of a superlattice 10.6 Å across, in supercells of up to 18 atoms) gives a mean coefficient of 8.4 × 10⁻⁶/K and a mean Grüneisen parameter of 0.54. Along an axis the two sets' coefficients differ by up to 0.3 × 10⁻⁶/K.", "In the coarser set of wavevectors, the Grüneisen parameters of the groups of modes differ by up to 0.01, and their mean frequencies by up to 1%.", "Modes with a negative Grüneisen parameter cancel under 1% of what the rest adds to the mean coefficient. In the coarser set that share is 0%.", "In DFT the crystal has no imaginary mode at the wavevectors that were calculated for these numbers, at the volume that it has at rest. It is stable throughout the zone in the learned potentials PET-OMAD and PET-MAD, on structures that the potentials relaxed and DFT didn't.", "A separate calculation of its harmonic spectrum, by frozen waves, found no imaginary mode at its own wavevectors."]}, "run_times": {"this_property": ["The learned potential PET-OMAD, relaxation, and quasi-harmonic phonons in supercells (6-atom unit cell): 96 s on 4 vCPUs (AMD EPYC).", "The learned potential PET-MAD, relaxation, and quasi-harmonic phonons in supercells (6-atom unit cell): 1.8 min on 4 vCPUs (AMD EPYC).", "The learned potential PET-OMat, relaxation (6 atoms): 13 s on 4 vCPUs (AMD EPYC).", "r²SCAN+rVV10 single point, 12 runs (6 atoms, 432 k-points): 6 to 12 s each on 4 vCPUs (AMD EPYC), summing to 1.9 min.", "r²SCAN+rVV10 single point, 84 runs: from 12 s (6 atoms, 384 k-points) to 73 s (24 atoms, 96 k-points) on 16 vCPUs (AMD EPYC), summing to 55 min.", "Together these used 15 vCPU-hours."]}}